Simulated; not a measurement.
{"step": "Ru(dmpd)2* → Ru(CH3C(CH2)CHC(CH2)CH2)(dmpd)* + H*", "covered_by": "O*, 10 in the cell, or 5.9 a nm²", "abbreviations": {"dmpd": "2,4-dimethylpentadienyl, C7H11"}, "face": "Ru(10-15)", "about": "Part of a network of reactions for the thermal atomic layer deposition of Ru on itself. The slab was cut from the crystal at rev-vdW-DF2's lattice (a = 2.711, c = 4.276 Å), and is 7.2 Å thick, with its lowest 50% of atoms held. It has narrow (0001) terraces, between steps of both close-packed sorts. In rev-vdW-DF2's tests of this slab with Cl, CO and an adatom, a finer k-mesh than the energies' moved an energy of adsorption by up to 0.01 eV (0.6%), a wider cell (where the site was the same) by 0.01 eV (0.6%), and more held layers by 0.13 eV (7.0%), where the percentages are of those energies' mean size.", "method": "Plane-wave PAW DFT in our DFT code. rev-vdW-DF2 made the structures and vibrations, from starts that learned potentials proposed, and r²SCAN+rVV10, optB88-vdW and RPBE are single points on those structures. optB88-vdW is close kin to rev-vdW-DF2, so their agreement shows little. RPBE has no dispersion, so it binds large fragments too weakly, to the slab and to each other. A star marks what is adsorbed. Energies are electronic, with no zero-point energy unless they say so. PET-MAD ran with D3 dispersion. The slab is Ru100, with its lowest 50 atoms held, in a cell of 1.69 nm² by 25 Å, with a dipole correction. Its k-mesh is 2×2 shifted for structures and 2×2 shifted for energies, which are extrapolated from a Gaussian smearing of 0.2 eV. Each energy had a search for lower electronic states. rev-vdW-DF2's also tested for a magnet, and the other methods have spin only where it found one. In a bond or a structure the slab's atoms are marked (s) and the layer's (l), and z is from the slab's highest atom under the layer alone. Atoms count as bonded within 1.22 times the sum of their covalent radii plus 0.1 Å, and hollows of different stacking aren't told apart. Wavenumbers are with the slab held still, so by the reduced mass the stretch of a bond to one of its atoms is too low, by up to about half where that atom is much the lighter. The layer is held still too, so the stretch of a heavy atom's bond to one of its light atoms can be several times too low. The layer's copies are spectators, and whatever the equation names is added to them. Every structure has that same count, which stay whole on the slab but are arranged anew, and its energy is taken against the layer alone, as its own search arranged it, which needn't be the lowest way. What is added can squeeze the spectators into the rest of a small cell, which can cost more than on a wide face at this coverage. Only a metal atom that is added, bare or in a complex, may bond to spectators, and not if one of its ligands is their like. Any other bond to one counts as another species, and so as another step. Whether such a layer would form, or last at a process's temperature, isn't tested here. Each reactant and product is at its lowest found, in a cell of its own with the whole layer. But Ru(dmpd)2* was sought by landing the free molecule, so a lower form may lie behind a barrier. A path may pass through such a form, and the values still count from the given one.", "the_layer_alone_in_rev-vdW-DF2": {"copies_by_their_bonds": {"O to 3 Ru": 8, "O to 2 Ru": 2}}, "search": "The learned potential PET-MAD began 18 scans and 40 guesses with the bonds half made, tried tops in 64 further arrangements of the spectators, and refined the lowest. DFT tried 2 of its lowest paths, and a lower one may exist. Moves between sites, of the spectators too, are taken to be faster than the step.", "known_errors": ["Against 15 barriers of small molecules on Ru, Rh, Ir and NiAl, derived from measurements (three are those of functionals that match molecular beams, one of them RPBE), the mean absolute error was 0.41 eV (46% of the mean size) in rev-vdW-DF2, 0.50 (55%) in r²SCAN+rVV10, 0.35 (39%) in optB88-vdW and 0.16 (18%) in RPBE. On average rev-vdW-DF2 put the 7 from the gas 0.56 eV (77%) too low, the 5 splittings on the surface 0.29 eV (31%) too low and the 3 recombinations 0.28 eV (22%) too high. In rev-vdW-DF2, 29 differences between them of over 0.2 eV (0.87 on average) were 58% off, and 86% had the right sign. So rev-vdW-DF2 missed our pass mark (0.2 eV and 25%, with differences under 50% off and 85% right in sign). RPBE met it. Trends between faces are barely tested. No measured case had a halogen, a precursor or a large ligand, or was on Mo or a silicide.", "In all 26 whole reactions that were checked against tabulated enthalpies (of metal halides, carbonyls and RuO₄), all four methods put the way from the gaseous precursor to the film too far uphill, by a mean 1.6 to 1.9 eV a molecule (47% to 57% of the mean size). Their spread doesn't show this error, and how it's shared among the steps is unknown.", "That check is of clean faces. Among spectators only two values were checked, water's binding among O on Ru and CO's barrier to burning among O on Rh (with 0.44 of a layer, against the measured 0.5), and the mean absolute error was 0.18 eV (20% of the mean size) in rev-vdW-DF2, 0.33 (37%) in r²SCAN+rVV10, 0.18 (21%) in optB88-vdW and 0.27 (30%) in RPBE. These are too few for a pass.", "A lower arrangement may exist. A fragment that is no step's reactant has seldom had such a start.", "Of 161 random states and tops on covered faces, a search twice as long from another seed found one lower by over 0.1 eV for 29 (18%), by 1.12 eV at most, and only a higher one for 25. It found one for 1 of the 2 that had none.", "In 14 random cases with no spin in the narrower cells, VASP's r²SCAN+rVV10 gave the saddles' heights over their two ends within 0.008 eV of this program's on average (1.0% of their mean size), and 0.04 eV at worst."], "outcome": "The top is a saddle that was converged on DFT's forces, with a negative curvature along its mode. DFT relaxations from its two sides gave the structures before and after it. Those could stop at 0.05 eV/Å, so either may be a shelf and no true minimum.", "top_above_the_reactants_eV": {"covered": {"rev-vdW-DF2": 0.5, "r²SCAN+rVV10": 0.55, "optB88-vdW": 0.61, "RPBE": 0.36, "range": "0.25 eV, 50% of their mean size (0.11 eV without RPBE)"}, "clean": {"rev-vdW-DF2": 0.75, "r²SCAN+rVV10": 0.79, "optB88-vdW": 0.78, "RPBE": 0.64}}, "top_above_the_free_molecule_eV": {"covered": {"rev-vdW-DF2": -2.25, "r²SCAN+rVV10": -2.83, "optB88-vdW": -2.11, "RPBE": 1.54, "range": "4.37 eV, 200% of their mean size (0.72 eV without RPBE)", "signs": "differ, but only by RPBE's"}, "clean": {"rev-vdW-DF2": -4.01, "r²SCAN+rVV10": -4.66, "optB88-vdW": -3.72, "RPBE": -0.67}}, "rise_of_the_top_from_the_clean_face_eV": {"rev-vdW-DF2": 1.76, "r²SCAN+rVV10": 1.83, "optB88-vdW": 1.61, "RPBE": 2.21, "range": "0.60 eV, 32% of their mean size (0.22 eV without RPBE)", "signs": "agree"}, "entrance": "PET-MAD pressed the molecule through the layer onto the slab and lifted it off in several ways, and DFT relaxed only the highest point of the lowest one or two, with the height of its centre held and springs that keep its bonds from stretching far, which can raise it. A point whose layer then moved by over 0.8 Å is passed over, so the easiest way in may be lower. It lay 3.0 Å from the slab, and at 0.10 eV against the free molecule in rev-vdW-DF2. So no clear barrier over the gas was seen, but the potential may hide one further in.", "rates": {"about": "By transition-state theory, at kT/h over the highest in free energy of the top and the two sides, with no tunnelling, diffusion or count of equivalent paths. Where two fragments meet, a constant is per site, and is to be multiplied by both coverages. The adsorbate's atoms vibrate harmonically on a rigid slab, with imaginary modes and those under 50 cm⁻¹ raised to that, which understates the entropy of what is loosely bound. They leave out the layer's own vibrations and the entropy of its arrangements. The products apart have no energy here, so no rise to them is counted.", "°C": [200, 300, 400], "forward": {"rev-vdW-DF2_zero_point_change_to_the_top_eV": -0.12, "rev-vdW-DF2_prefactor_over_the_top_at_300_°C_per_s": "3.5e+12", "log10_rate_constant_per_s": {"rev-vdW-DF2": [8.4, 9.2, 9.7], "r²SCAN+rVV10": [7.9, 8.7, 9.3], "optB88-vdW": [7.3, 8.2, 8.9], "RPBE": [9.9, 10.4, 10.8], "range": [2.6, 2.2, 1.9], "range_without_RPBE": [1.1, 1.0, 0.8]}}, "from_the_gas": {"about": "Of an ideal gas that is trapped at every collision, and then either leaves or takes this step, on 15 sites a nm². It assumes a free way to where the path begins, which may be a ready hole in the layer, so the real chance may be orders of magnitude lower.", "collisions_per_site_and_s_at_10_Pa": [4700.0, 4300.0, 4000.0], "log10_chance_per_collision_if_the_way_in_is_free": {"rev-vdW-DF2": [0.0, 0.0, 0.0], "r²SCAN+rVV10": [0.0, 0.0, 0.0], "optB88-vdW": [0.0, 0.0, 0.0], "RPBE": [-21.1, -18.5, -16.6], "range": [21.1, 18.5, 16.6], "range_without_RPBE": [0.0, 0.0, 0.0]}}}, "in_rev-vdW-DF2": {"apart": {"Ru(dmpd)2*": "Ru to 5 Ru; H to 1 Ru; C to 1 Ru (×5); C to 2 Ru"}, "along_the_path": {"before": {"eV_against_the_top_on_the_structures_mesh": -0.45, "parting_C34–H35_Å": 1.1, "bonded": "Ru to 5 Ru; C to 1 Ru (×6); H to 1 Ru; C to 2 Ru"}, "top": {"eV_against_the_top_on_the_structures_mesh": 0.0, "parting_C34–H35_Å": 1.41, "bonded": "Ru to 5 Ru; C to 1 Ru (×8); H to 1 Ru (×2)"}, "after": {"eV_against_the_top_on_the_structures_mesh": -0.17, "parting_C34–H35_Å": 2.0, "bonded": "Ru to 5 Ru; C to 1 Ru (×8); H to 1 Ru; H to 3 Ru"}}, "at_the_top": {"bonds_to_the_slab_Å": {"Ru1–Ru(s)": [2.65, 2.78, 2.8, 2.82, 2.86], "C2–Ru(s)": [2.5], "H3–Ru(s)": [1.96], "C10–Ru(s)": [2.18], "C12–Ru(s)": [2.4], "C13–Ru(s)": [2.16], "C20–Ru(s)": [2.42], "C30–Ru(s)": [2.38], "C31–Ru(s)": [2.23], "C34–Ru(s)": [2.37], "H35–Ru(s)": [1.83]}, "own_bonds_Å": {"Ru1–C2": 2.2, "C2–H3": 1.14, "Ru1–C5": 2.2, "C2–C5": 1.44, "C5–C6": 1.51, "C5–C10": 1.49, "C10–C12": 1.46, "C12–C13": 1.42, "C12–C16": 1.51, "Ru1–C20": 2.32, "Ru1–C23": 2.19, "C20–C23": 1.44, "C23–C24": 1.51, "Ru1–C28": 2.21, "C23–C28": 1.45, "C28–C30": 1.47, "C30–C31": 1.47, "C30–C34": 1.45}, "bader_charge_e": -0.21, "bader_charges_e": {"Ru1": 0.4, "C2": -0.23, "C5": -0.06, "C6": 0.03, "C10": -0.12, "C12": -0.08, "C13": -0.13, "C16": 0.02, "C20": -0.22, "C23": -0.07, "C24": 0.04, "C28": -0.09, "C30": -0.06, "C31": -0.22, "C34": -0.13}, "work_function_eV": {"the_layer_alone": 5.87, "with_it": 4.58}, "wavenumbers_cm-1": "630i 66 77 92 102 117 123 131 154 171 180 195 221 226 241 254 259 281 288 300 326 328 337 346 360 368 378 402 414 444 456 458 470 513 563 574 584 612 648 659 671 777 794 805 833 857 883 907 909 926 945 948 965 975 984 988 995 998 1007 1009 1016 1023 1058 1077 1081 1177 1203 1246 1253 1293 1316 1322 1325 1344 1355 1358 1359 1371 1372 1390 1406 1417 1418 1424 1427 1434 1438 1450 1452 1457 2445 2864 2917 2922 2925 2945 2969 2980 2983 2988 2992 2993 3019 3024 3031 3037 3047 3049 3066 3079 3113", "to_the_nearest_spectators_Å": ["H32–O(l) 2.17", "H33–O(l) 2.18", "H15–O(l) 2.39"], "structure_Å": "Ru1 0.00 0.00 0.81; C2 0.09 -2.16 1.25; H3 0.71 -2.82 0.56; H4 -0.77 -2.66 1.72; C5 0.90 -1.44 2.20; C6 0.66 -1.82 3.65; H7 1.14 -1.14 4.36; H8 1.12 -2.81 3.79; H9 -0.41 -1.93 3.89; C10 2.23 -0.83 1.94; H11 2.34 0.09 2.54; C12 3.46 -1.60 2.00; C13 3.42 -3.01 1.81; H14 4.20 -3.61 2.28; H15 2.45 -3.50 1.72; C16 4.65 -0.94 2.67; H17 4.74 0.12 2.39; H18 5.59 -1.46 2.45; H19 4.49 -0.98 3.77; C20 0.14 2.05 1.89; H21 -0.40 2.84 1.34; H22 1.01 2.44 2.44; C23 -0.60 1.06 2.63; C24 -0.29 0.97 4.10; H25 -0.74 1.86 4.56; H26 0.78 1.01 4.32; H27 -0.75 0.10 4.58; C28 -1.76 0.39 2.08; H29 -2.03 -0.53 2.62; C30 -2.97 1.09 1.62; C31 -4.27 0.45 1.85; H32 -4.27 -0.42 2.52; H33 -5.06 1.15 2.17; C34 -2.95 2.52 1.38; H35 -2.56 2.98 0.11; H36 -2.10 3.06 1.80; H37 -3.89 3.04 1.58; Ru(s) -0.51 1.24 -1.63; Ru(s) 0.80 -1.14 -1.63; Ru(s) -1.78 -1.00 -0.88; Ru(s) 1.41 2.24 -0.16; Ru(s) 2.70 -0.21 -0.10; Ru(s) -0.52 -3.33 -0.87; Ru(s) 4.13 -2.43 -0.15; Ru(s) -3.08 1.44 -0.72; Ru(s) -4.35 -0.80 0.01; O(l) -3.93 -2.16 1.27; O(l) -6.36 2.62 1.22; O(l) 2.38 -4.93 -0.19"}}, "notes": ["Ru(dmpd)2* is bound differently on the clean face (Ru to 5 Ru; C to 1 Ru (×6); H to 1 Ru (×2); C to 2 Ru), so the two faces' values are of unlike states.", "In RPBE the reactant lies above the free molecule at this structure, so barriers and rates from that state mean little there."], "doubts": ["Some of these results are doubtful; see the notes after them."], "notes_on_the_results": {"doubts": ["In rev-vdW-DF2 1 of 4 starts of Ru(dmpd)2* on the clean face didn't stay as they were. The lowest of those became Ru(CH3C(CH)CHC(CH2)CH3)(dmpd)* + H*, 0.27 eV below the given state, which may be short-lived."]}, "run_times": ["a search for a fragment's layers with the learned potential PET-MAD (140 atoms): 4,876 s on 16 vCPUs (AMD EPYC).", "anneals by molecular dynamics, and relaxations with a learned potential, and not DFT (110 atoms): 48 s on one shared H100.", "relaxations with a learned potential, and not DFT (110 atoms): 1 s on one shared H100.", "rev-vdW-DF2 relaxation of a slab in our DFT code, 5 runs (110 atoms): 116 to 312 s each on 16 vCPUs (AMD EPYC, Intel Xeon).", "rev-vdW-DF2 single point on a slab in our DFT code, with a search for lower electronic states, 4 runs (110 to 147 atoms): 81 to 1,042 s each on 16 vCPUs (AMD EPYC).", "a search for a fragment's poses with the learned potential PET-MAD (137 atoms): 2,494 s on 16 vCPUs (Intel Xeon).", "a search for a step's saddles with the learned potential PET-MAD, 2 runs (137 to 147 atoms): 2,160 to 2,261 s each on 16 vCPUs (AMD EPYC, Intel Xeon).", "a search for a fragment's poses among spectators with the learned potential PET-MAD (147 atoms): 1,916 s on 16 vCPUs (AMD EPYC).", "rev-vdW-DF2 search for a saddle and its ends in our DFT code, with the learned potential PET-MAD choosing the steps (147 atoms): 2,210 s on 16 vCPUs (Intel Xeon).", "r²SCAN+rVV10 single point on a slab in our DFT code, with a search for lower electronic states, 2 runs (110 to 147 atoms): 335 to 528 s each on 16 vCPUs (AMD EPYC, Intel Xeon).", "optB88-vdW single point on a slab in our DFT code, with a search for lower electronic states, 2 runs (110 to 147 atoms): 96 to 131 s each on 16 vCPUs (AMD EPYC).", "RPBE single point on a slab in our DFT code, with a search for lower electronic states, 2 runs (110 to 147 atoms): 61 to 76 s each on 16 vCPUs (AMD EPYC, Intel Xeon).", "rev-vdW-DF2 force constants of an adsorbate by finite differences in our DFT code, 7 runs (147 atoms): 1,260 to 5,119 s each on 16 vCPUs (AMD EPYC, Intel Xeon)."]}